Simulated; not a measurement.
{"formula": "Nd3CuGeS7", "space_group": "P6_3", "property": "Bader charges", "method": {"name": "r²SCAN, with Bader's analysis of the density", "program": "our DFT code", "known_error": "In our tests on ten compounds of lanthanides with 4f in the core, our DFT code's charge on the lanthanide was 0.03 to 0.08 e higher than VASP's, and no other element's differed by more."}, "notes": ["Sites are numbered by element in the order of the structure's list, and are given only where an element's atoms differ by 0.05 e or more.", "A Bader charge is not an oxidation state: in a salt it's usually smaller, and in an alloy it also counts how the atoms share the space.", "Our own script averages the atoms' charges, and gives any maximum of the density on a bond between two like atoms of a non-metal or metalloid to those atoms.", "The remaining notes are on the crystal's structure and ground state.", "Nd is calculated as trivalent, with its 4f electrons held in the core, so their moment and levels are left out. Its PAW file is pslibrary's, regenerated with an added f projector that was set by agreement with VASP.", "r²SCAN puts Cu's and Ag's filled d levels too high, so such a compound's gap is typically 0.6 to 1.1 eV too narrow, and can close."], "structure": {"cell": {"a": 10.191, "c": 5.857}, "sites": [["Nd", "6c", 0.1276, 0.3567, 0], ["Cu", "2a", 0, 0, 0.4686], ["Ge", "2b", "1/3", "2/3", 0.5832], ["S", "2b", "1/3", "2/3", 0.2106], ["S", "6c", 0.0905, 0.2514, 0.4795], ["S", "6c", 0.1051, 0.5838, 0.7354]], "relaxed_in": "r²SCAN", "starting_structure": "a calculated one from the Materials Project"}, "values": {"mean_charges_e": {"Nd": 1.98, "Cu": 0.39, "Ge": 1.44, "S": -1.11}, "charges_of_unlike_sites_e": {"S1": -1.06, "S2": -1.19, "S3": -1.04}, "mean_basin_volumes_Å3": {"Nd": 18.8, "Cu": 13.1, "Ge": 11.9, "S": 26.0}}, "ground_state": {"method": "r²SCAN", "program": "our DFT code", "energy_above_hull_meV_per_atom": 0, "magnetic_order_without_4f_moments": "none"}, "run_times": {"this_property": ["Our DFT code, r²SCAN single point with Bader charges (24 atoms, 112 k-points): 21 s on 16 vCPUs (AMD EPYC)."]}}